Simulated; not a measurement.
{"material": "amorphous Sn₇₄In₁₉Si₇ oxide", "nominal_atomic_percent": {"In": 6.54, "O": 65.58, "Si": 2.41, "Sn": 25.47}, "how_its_cells_were_made": "The learned potential PET-MAD-S 1.6 cooled 6 melts of about 99 atoms (starting temperature 3100 to 3700 K) at 69 to 82 K/ps, with its pressure corrected to DFT's, to 45% of their starting temperature, and then to 300 K in a few ps. VASP, in r²SCAN+rVV10 without spin, then relaxed each glass's atoms and volume at 0 K. Springs kept the hot anions from pairing. So fast a quench leaves more disorder than a real glass has, and the composition may really crystallise or unmix.", "cell": "Number 1 of 6. One cell's values scatter about the glass's.", "atoms_in_the_cell": {"In": 6, "O": 65, "Si": 3, "Sn": 25}, "structure": {"method": "A learned potential's quench, last relaxed in r²SCAN+rVV10 by our DFT code.", "cubic_cell_side_angstrom": 10.778, "positions_angstrom": {"In": [[5.16, 7.74, 5.24], [8.02, 6.05, 8.44], [2.87, 7.73, 8.23], [2.31, 8.37, 0.51], [4.65, 10.63, 10.72], [1.2, 3.47, 8.13]], "O": [[2.89, 3.26, 9.23], [3.46, 3.41, 4.52], [0.06, 9.58, 5.76], [3.9, 7.2, 10.06], [8.46, 3.6, 5.1], [3.13, 10.13, 1.25], [9.98, 3.74, 2.33], [4.13, 6.78, 6.82], [5.51, 0.54, 8.98], [8.58, 6.85, 1.24], [0.33, 6.36, 1.48], [1.44, 9.36, 3.15], [4.88, 3.88, 7.29], [6.33, 3.04, 9.46], [9.19, 1.28, 5.73], [5.99, 4.32, 5.0], [0.47, 5.13, 4.12], [1.94, 1.88, 2.27], [1.29, 7.32, 9.93], [4.21, 6.08, 4.2], [8.28, 9.14, 6.56], [8.49, 10.42, 9.59], [5.83, 9.51, 1.33], [9.08, 2.46, 9.08], [3.12, 9.59, 9.54], [9.21, 7.71, 8.96], [6.65, 7.9, 3.67], [2.63, 9.54, 6.98], [9.72, 7.85, 3.59], [7.55, 10.26, 4.18], [6.64, 1.23, 0.66], [0.36, 2.58, 4.67], [9.6, 6.91, 6.22], [7.7, 4.58, 7.08], [2.46, 0.69, 4.84], [4.16, 2.01, 0.26], [3.7, 9.09, 4.22], [6.45, 6.55, 9.59], [8.34, 9.68, 1.8], [9.41, 5.22, 9.85], [7.34, 1.52, 7.39], [8.24, 5.79, 4.11], [0.98, 7.24, 7.46], [2.48, 4.37, 1.87], [10.29, 0.53, 3.47], [5.24, 3.84, 2.45], [1.78, 7.25, 4.85], [0.07, 9.3, 0.75], [2.1, 4.71, 6.55], [0.24, 9.88, 8.72], [5.59, 9.55, 6.29], [4.85, 0.94, 2.96], [5.52, 6.73, 1.3], [3.45, 1.21, 7.51], [0.64, 3.65, 10.4], [4.64, 4.81, 0.12], [5.47, 1.25, 5.53], [9.61, 1.51, 0.82], [2.9, 7.34, 2.32], [1.37, 1.01, 10.17], [7.72, 3.95, 0.92], [7.31, 2.01, 3.25], [6.91, 6.57, 5.98], [0.82, 1.46, 7.34], [10.4, 4.26, 7.13]], "Si": [[5.16, 6.31, 10.46], [7.45, 4.97, 5.42], [2.42, 8.12, 3.72]], "Sn": [[0.41, 0.69, 5.49], [9.27, 2.36, 3.7], [4.62, 2.46, 8.55], [10.26, 0.1, 10.37], [5.92, 3.22, 0.67], [6.83, 0.19, 2.42], [7.06, 7.99, 1.73], [8.89, 2.9, 7.04], [9.48, 3.45, 0.16], [5.39, 2.63, 4.07], [7.39, 1.22, 9.44], [1.67, 3.53, 3.53], [7.24, 0.07, 6.03], [10.23, 6.92, 10.55], [0.63, 5.96, 5.96], [8.23, 7.81, 4.97], [4.08, 5.56, 2.28], [4.01, 4.93, 5.93], [10.2, 9.52, 2.65], [1.98, 0.09, 8.43], [10.2, 8.59, 7.38], [3.96, 10.68, 6.02], [9.77, 5.8, 2.79], [2.25, 2.71, 0.35], [2.93, 0.2, 2.96]]}}, "density": {"method": "The volume that VASP's r²SCAN+rVV10 gave after the learned potential's quench.", "known_error": "It was 4% from the measured density (root mean square) in 45 oxide glasses and dense films.", "g_per_cm3": 6.34}, "thermal_conductivity": {"method": "Calculated by the harmonic theory of Allen and Feldman, in r²SCAN+rVV10 without spin, by our plane-wave PAW DFT code. That relaxed the cell's atoms again at its volume, to 0.003 eV/Å, and found its force constants by perturbation theory, at 500 eV and Γ. They were interpolated to 4×4×4 wavevectors, with the long-ranged forces of the Born charges. A mode's diffusivity sums its couplings to the others by the heat flux, and we gave that sum's delta function a Gaussian's standard deviation of 1.1 meV, which is four spacings of the lower half of the modes. The modes have Bose–Einstein statistics, and the structure is frozen at every temperature. Anharmonicity, the long free paths of sound waves, any electrons' heat and a film's interfaces are left out.", "known_error": "It usually reads low, and it failed its check on films. For about 55 bulk oxide glasses at room temperature, it gave a median 0.8 of the measured value, and 0.65 to 1.1 for eight in ten. About a quarter of those were measured as diffusivities, which we multiplied by our own heat capacities. For 19 oxide and nitride films the median was 0.8 too, but that range was 0.5 to 1.6, and it predicted the changes between one laboratory's films no better than assuming none. In–Zn and In–Ga–Zn oxides read 0.45 to 0.75, and no oxide of Hf or Zr could be checked. Other temperatures are nearly unchecked, and the cold values can be much lower still, as Si₃N₄'s was at 100 K.", "at_300_k_w_per_m_k": 0.751, "along_x_y_and_z_at_300_k_w_per_m_k": [0.77, 0.739, 0.745], "by_temperature_w_per_m_k": {"100 K": 0.41, "150 K": 0.544, "200 K": 0.638, "250 K": 0.704, "300 K": 0.751, "400 K": 0.809, "500 K": 0.842, "600 K": 0.861}}, "dielectric_response": {"method": "Perturbation theory in r²SCAN+rVV10 by our DFT code, on a shifted 2×2×2 mesh, with the ions' part from the harmonic modes at Γ. One soft mode can dominate that part in a cell.", "known_error": "These weren't themselves checked against measurements. In 356 oxide cells both constants were a median 2% above those of a method in VASP, whose static constant erred by about 25% against measured oxides. That one was 1.6 to 1.8 times too high for five of nine films with much La or Zr, and only 0.4 to 0.6 of the four highest measured constants, those of Nb₂O₅, SrTa₂O₆, LaLuO₃ and a bismuth borate.", "electronic_dielectric_constant": 4.16, "static_dielectric_constant": 14.8, "mean_born_charges_e": {"In": 3.42, "O": -2.05, "Si": 3.55, "Sn": 4.09}}, "run_times": ["r²SCAN+rVV10 relaxation, perturbation theory with a field and Allen–Feldman sums in our DFT code (99 atoms): 601 s on 16 vCPUs (AMD EPYC)."]}